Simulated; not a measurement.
{"material": "amorphous Al₀.₈Sc₀.₂O₁.₅ on Ge", "family": "amorphous insulators on silicon, germanium and other cubic channels", "design": {"channel": "Ge", "host": "Al", "guest": "Sc", "share": 0.2, "nitrogen": 0}, "what": "one periodic stack of amorphous Al₀.₈Sc₀.₂O₁.₅ and Ge(001), with two interfaces", "formula": "Al48Sc12Ge88O106", "method": "A stack is periodic, with two abrupt interfaces on Ge(001), and has no native oxide, interlayer, hydrogen or fixed charge. The insulator has just enough extra anions to take the electrons of the faces' cut bonds. The insulator was melted and quenched between the faces by the learned potential PET-MAD, with every mass set to 25 u, under restraints that keep the channel whole, its back bonds free of anions, the anions apart and the film unpolarised. Then r²SCAN relaxed it for up to about eight steps at one k-point, with the channel's inner planes held, and lined up the two sides by the potentials at their atoms. The insulator's edges are medians over 6 cells of the glass alone, which PET-MAD quenched and r²SCAN relaxed. They are from PBE0 with 1/ε∞ of exact exchange, in one snapshot of PET-MAD's zero-point and 300 K vibrations. The channel's edges are HSE06's at r²SCAN's lattice, with the valence edge raised as spin–orbit coupling raises r²SCAN's. The code is our DFT code, but for the channel's lattice and spin–orbit shift and the glass's ε∞, which are VASP's.", "check_against_measurements": {"summary": "This method failed its check, against internal photoemission from one group on 12 channels and photoemission from seven groups on silicon. Between channels, a change in the insulator's conduction edge over the channel's valence edge was 0.68 eV off (root mean square), where 0.5 was allowed and predicting no change gives 0.70. A change of insulator was 0.69 eV off for electrons, against 0.64, and 0.87 for holes, against 0.92. Without silica, both were about twice as far off as predicting no change. Against internal photoemission, the conduction edges of insulators other than silica lay 0.5 eV too low on silicon, on average, and 0.5 eV too high on germanium. Barriers for holes were 0.7 eV too high on average, and Al₂O₃'s and HfO₂'s on silicon 0.9 to 2.3 eV too high. Nine of the alloy channels weren't compared, SiGe among them. The channel's gap, which the barrier for electrons subtracts, is unchecked, as are the density, the permittivity and the bonds.", "properties": {}}, "caveats": ["The potential feels no long-range field, and it sets where the ions near the interface end up, and so the interface's dipole. Melting eight pairs again in r²SCAN moved their mean barriers by up to 0.7 eV, and the standard errors leave that out.", "A stack has a gap if r²SCAN gives it over 0.3 eV at its one k-point. The others are averaged in, and the mean is unsound if they are the majority.", "By our own rule, a cell is partly crystallised if its cations' strongest Bragg peak is over half a perfect crystal's. Glassy ones have 0.15 to 0.4 of it, and some lie between.", "The hybrid's gaps of these glasses can miss those of real films by about 2 eV either way. Silica's is 9.9 eV against a measured 8.9 (Afanas'ev and Stesmans, 2000)."], "against_photoemission": "This very pair wasn't compared. In the check's Al₂O₃ on Ge, the insulator's conduction edge over the channel's valence edge is 0.58 eV above one group's measured value, and the barrier for holes is 0.48 eV above what follows from that group's gap of the insulator. This design may miss by another amount.", "this_stack": {"electron_barrier_ev": 2.819, "hole_barrier_ev": 3.544, "r2scan_gap_at_one_k_point_ev": 0.603}, "mean_of_all_stacks": {"electron_barrier_ev": 2.719, "hole_barrier_ev": 3.645, "percent_with_a_gap": 90.0}, "partly_crystallised": false, "strongest_bragg_peak_of_the_cations": 0.157, "mean_atom_of_the_channel_faces": {"bonds_to_insulator_anions": 1.938, "bonds_to_insulator_cations": 0.0, "bonds_along_the_face": 0.0, "share_with_under_four_bonds": 0.062}, "largest_force_left_ev_angstrom": 0.725, "quench_ps": 13.8, "structure_from_learned_potential": {"lattice_angstrom": [[11.361, 0.0, 0.0], [0.0, 11.361, 0.0], [0.0, 0.0, 33.248]], "sites_fractional": [["Ge", 0.9901, 0.9748, 0.4266], ["Ge", 0.276, 0.2874, 0.4265], ["Ge", 0.0273, 0.5246, 0.4457], ["Ge", 0.2432, 0.7316, 0.4247], ["Ge", 0.5322, 0.0146, 0.4278], ["Ge", 0.7498, 0.2184, 0.4226], ["Ge", 0.491, 0.4968, 0.4249], ["Ge", 0.7874, 0.7593, 0.4229], ["Ge", 0.1197, 0.3912, 0.3882], ["Ge", 0.3779, 0.1272, 0.3881], ["Ge", 0.1287, 0.87, 0.3834], ["Ge", 0.376, 0.6224, 0.3801], ["Ge", 0.6389, 0.3789, 0.387], ["Ge", 0.888, 0.1151, 0.3803], ["Ge", 0.6336, 0.8674, 0.3846], ["Ge", 0.9032, 0.6156, 0.3853], ["Ge", 0.0076, 0.2558, 0.3431], ["Ge", 0.2539, 0.0022, 0.3439], ["Ge", 0.0038, 0.7506, 0.3405], ["Ge", 0.2468, 0.4982, 0.3409], ["Ge", 0.5054, 0.2531, 0.3442], ["Ge", 0.7505, 0.9977, 0.3408], ["Ge", 0.5016, 0.7523, 0.3418], ["Ge", 0.7591, 0.5052, 0.3436], ["Ge", 0.125, 0.125, 0.299], ["Ge", 0.375, 0.375, 0.299], ["Ge", 0.125, 0.625, 0.299], ["Ge", 0.375, 0.875, 0.299], ["Ge", 0.625, 0.125, 0.299], ["Ge", 0.875, 0.375, 0.299], ["Ge", 0.625, 0.625, 0.299], ["Ge", 0.875, 0.875, 0.299], ["Ge", 0.0, 0.0, 0.2563], ["Ge", 0.25, 0.25, 0.2563], ["Ge", 0.0, 0.5, 0.2563], ["Ge", 0.25, 0.75, 0.2563], ["Ge", 0.5, 0.0, 0.2563], ["Ge", 0.75, 0.25, 0.2563], ["Ge", 0.5, 0.5, 0.2563], ["Ge", 0.75, 0.75, 0.2563], ["Ge", 0.125, 0.375, 0.2136], ["Ge", 0.375, 0.125, 0.2136], ["Ge", 0.125, 0.875, 0.2136], ["Ge", 0.375, 0.625, 0.2136], ["Ge", 0.625, 0.375, 0.2136], ["Ge", 0.875, 0.125, 0.2136], ["Ge", 0.625, 0.875, 0.2136], ["Ge", 0.875, 0.625, 0.2136], ["Ge", 0.0, 0.25, 0.1708], ["Ge", 0.25, 0.0, 0.1708], ["Ge", 0.0, 0.75, 0.1708], ["Ge", 0.25, 0.5, 0.1708], ["Ge", 0.5, 0.25, 0.1708], ["Ge", 0.75, 0.0, 0.1708], ["Ge", 0.5, 0.75, 0.1708], ["Ge", 0.75, 0.5, 0.1708], ["Ge", 0.125, 0.125, 0.1281], ["Ge", 0.375, 0.375, 0.1281], ["Ge", 0.125, 0.625, 0.1281], ["Ge", 0.375, 0.875, 0.1281], ["Ge", 0.625, 0.125, 0.1281], ["Ge", 0.875, 0.375, 0.1281], ["Ge", 0.625, 0.625, 0.1281], ["Ge", 0.875, 0.875, 0.1281], ["Ge", 0.0003, 0.9998, 0.083], ["Ge", 0.2483, 0.2542, 0.0838], ["Ge", 0.0015, 0.4996, 0.0861], ["Ge", 0.2503, 0.752, 0.084], ["Ge", 0.4973, 0.0062, 0.0861], ["Ge", 0.7546, 0.2473, 0.0869], ["Ge", 0.4975, 0.5048, 0.084], ["Ge", 0.7489, 0.7531, 0.0836], ["Ge", 0.1356, 0.3914, 0.0416], ["Ge", 0.3827, 0.1376, 0.0422], ["Ge", 0.1321, 0.8821, 0.0397], ["Ge", 0.3699, 0.6257, 0.0393], ["Ge", 0.6342, 0.3779, 0.0477], ["Ge", 0.8826, 0.1356, 0.0413], ["Ge", 0.6214, 0.8857, 0.0434], ["Ge", 0.8805, 0.6254, 0.0439], ["Ge", 0.9965, 0.2809, 0.9996], ["Ge", 0.2787, 0.9988, 0.9985], ["Ge", 0.0211, 0.7309, 0.0013], ["Ge", 0.2384, 0.519, 0.9874], ["Ge", 0.5233, 0.2589, 0.0008], ["Ge", 0.7214, 0.0418, 0.0032], ["Ge", 0.4791, 0.7796, 0.001], ["Ge", 0.7746, 0.477, 0.0038], ["O", 0.7224, 0.0708, 0.5242], ["O", 0.3215, 0.5204, 0.6124], ["O", 0.179, 0.7014, 0.673], ["O", 0.1266, 0.8998, 0.5584], ["Al", 0.7057, 0.9763, 0.9097], ["Al", 0.1184, 0.0916, 0.6602], ["O", 0.7412, 0.8485, 0.5285], ["Al", 0.5431, 0.735, 0.9065], ["Al", 0.1964, 0.5997, 0.7211], ["O", 0.3585, 0.2322, 0.5545], ["O", 0.6375, 0.4209, 0.6498], ["O", 0.0548, 0.2371, 0.9543], ["O", 0.9229, 0.205, 0.8539], ["O", 0.8426, 0.4728, 0.6923], ["Al", 0.0739, 0.2023, 0.8399], ["Al", 0.1197, 0.1157, 0.9311], ["Al", 0.8604, 0.6241, 0.7022], ["O", 0.6745, 0.661, 0.8937], ["O", 0.3675, 0.8405, 0.7984], ["O", 0.9373, 0.0495, 0.5344], ["Sc", 0.24, 0.4455, 0.8169], ["Al", 0.6234, 0.9546, 0.5202], ["Al", 0.0348, 0.9549, 0.7865], ["Al", 0.81, 0.7088, 0.513], ["Al", 0.7483, 0.6351, 0.8454], ["Al", 0.8704, 0.1451, 0.6333], ["Al", 0.5569, 0.3184, 0.6222], ["Al", 0.8255, 0.9624, 0.5579], ["Al", 0.8872, 0.448, 0.5506], ["O", 0.4751, 0.7396, 0.8572], ["Sc", 0.6797, 0.5423, 0.5921], ["Al", 0.3803, 0.6178, 0.86], ["O", 0.7139, 0.7044, 0.6173], ["O", 0.653, 0.5497, 0.8169], ["O", 0.0206, 0.314, 0.7342], ["Al", 0.5461, 0.8066, 0.8152], ["O", 0.3161, 0.2698, 0.7135], ["Al", 0.0345, 0.4523, 0.7521], ["O", 0.8956, 0.7044, 0.8359], ["O", 0.0969, 0.4768, 0.639], ["O", 0.3076, 0.5377, 0.6905], ["O", 0.8402, 0.8786, 0.668], ["O", 0.8789, 0.2904, 0.5387], ["Sc", 0.1825, 0.8658, 0.704], ["O", 0.2307, 0.2539, 0.474], ["O", 0.1004, 0.8326, 0.8087], ["Al", 0.8378, 0.1626, 0.5116], ["O", 0.8886, 0.9535, 0.8086], ["Al", 0.0236, 0.7799, 0.5588], ["Al", 0.2382, 0.7617, 0.8007], ["O", 0.9284, 0.6696, 0.655], ["Al", 0.4306, 0.5002, 0.5741], ["Al", 0.5383, 0.0285, 0.8618], ["O", 0.6347, 0.1244, 0.4403], ["O", 0.5375, 0.3058, 0.8055], ["Al", 0.7031, 0.5146, 0.9096], ["O", 0.3287, 0.9658, 0.7145], ["Sc", 0.9838, 0.6807, 0.7846], ["O", 0.8293, 0.8983, 0.8908], ["Al", 0.8464, 0.7815, 0.6296], ["O", 0.8458, 0.7035, 0.7503], ["O", 0.2896, 0.2718, 0.8211], ["O", 0.9802, 0.2347, 0.6106], ["Sc", 0.448, 0.9362, 0.7594], ["Al", 0.4489, 0.4321, 0.919], ["O", 0.6989, 0.7871, 0.8272], ["O", 0.6814, 0.0989, 0.8771], ["Sc", 0.1793, 0.5226, 0.574], ["Al", 0.5619, 0.4405, 0.835], ["O", 0.5686, 0.915, 0.8989], ["O", 0.702, 0.6957, 0.6969], ["O", 0.8791, 0.3746, 0.9848], ["Al", 0.7099, 0.7803, 0.7414], ["O", 0.1244, 0.1683, 0.5405], ["O", 0.7191, 0.136, 0.7969], ["O", 0.5093, 0.963, 0.4804], ["O", 0.4008, 0.1095, 0.7674], ["O", 0.2958, 0.7599, 0.61], ["O", 0.0284, 0.9984, 0.9303], ["O", 0.0797, 0.1085, 0.7945], ["O", 0.7422, 0.6904, 0.4662], ["Al", 0.7277, 0.3669, 0.6883], ["Al", 0.3058, 0.2283, 0.8734], ["O", 0.7913, 0.5671, 0.5382], ["Al", 0.0952, 0.0204, 0.5215], ["Sc", 0.4604, 0.8277, 0.5951], ["O", 0.4013, 0.3751, 0.4379], ["O", 0.333, 0.3545, 0.8985], ["Al", 0.4207, 0.2055, 0.8067], ["O", 0.7514, 0.33, 0.8267], ["Al", 0.3039, 0.124, 0.7249], ["Sc", 0.9108, 0.4055, 0.8407], ["O", 0.2122, 0.7306, 0.749], ["O", 0.5547, 0.409, 0.5785], ["O", 0.5627, 0.1619, 0.6191], ["O", 0.8254, 0.5093, 0.8772], ["O", 0.2516, 0.0777, 0.955], ["O", 0.0865, 0.358, 0.8352], ["Al", 0.0376, 0.1695, 0.7445], ["O", 0.7788, 0.9837, 0.9564], ["O", 0.7005, 0.5134, 0.9608], ["Sc", 0.3673, 0.1597, 0.6066], ["O", 0.3503, 0.9816, 0.6], ["O", 0.4142, 0.492, 0.8317], ["O", 0.028, 0.5852, 0.7225], ["O", 0.1525, 0.6245, 0.4482], ["O", 0.4757, 0.3573, 0.9648], ["Al", 0.3326, 0.6427, 0.6481], ["O", 0.9052, 0.8457, 0.5858], ["O", 0.8406, 0.4554, 0.6011], ["O", 0.5872, 0.9007, 0.6431], ["O", 0.8366, 0.2311, 0.465], ["O", 0.4288, 0.1368, 0.8579], ["Al", 0.9008, 0.9664, 0.704], ["O", 0.4774, 0.6979, 0.6485], ["O", 0.9039, 0.0921, 0.7414], ["O", 0.548, 0.9653, 0.815], ["O", 0.9648, 0.0721, 0.667], ["O", 0.8677, 0.8856, 0.4403], ["O", 0.5699, 0.957, 0.5689], ["Al", 0.7741, 0.184, 0.8453], ["Al", 0.2238, 0.8957, 0.603], ["Sc", 0.28, 0.3652, 0.6675], ["O", 0.5565, 0.7465, 0.9584], ["O", 0.5669, 0.7954, 0.7611], ["O", 0.376, 0.8858, 0.983], ["Al", 0.022, 0.2635, 0.5612], ["O", 0.7818, 0.0475, 0.604], ["O", 0.9516, 0.5061, 0.7929], ["Al", 0.7981, 0.0297, 0.7728], ["Al", 0.8352, 0.8448, 0.8417], ["O", 0.5196, 0.6283, 0.5642], ["Sc", 0.9355, 0.3905, 0.6446], ["O", 0.1858, 0.489, 0.7626], ["O", 0.9623, 0.7305, 0.5152], ["Al", 0.6757, 0.2835, 0.7819], ["O", 0.2444, 0.639, 0.8344], ["O", 0.148, 0.1017, 0.7146], ["O", 0.1672, 0.158, 0.8809], ["O", 0.6199, 0.1439, 0.9808], ["O", 0.5851, 0.4242, 0.8894], ["O", 0.8098, 0.2595, 0.6611], ["Al", 0.3622, 0.9116, 0.4978], ["O", 0.0468, 0.4199, 0.5543], ["O", 0.4247, 0.5897, 0.9104], ["O", 0.3241, 0.7927, 0.4652], ["O", 0.9343, 0.7801, 0.9619], ["O", 0.2124, 0.1939, 0.639], ["Sc", 0.4244, 0.6558, 0.5114], ["O", 0.0256, 0.9027, 0.7344], ["O", 0.681, 0.3166, 0.7335], ["O", 0.412, 0.8182, 0.535], ["O", 0.1527, 0.9422, 0.6482], ["Al", 0.6174, 0.7521, 0.657], ["Al", 0.626, 0.0235, 0.6127], ["Al", 0.9149, 0.9085, 0.9363], ["O", 0.0639, 0.0129, 0.4694], ["O", 0.1243, 0.6294, 0.9815], ["Al", 0.0711, 0.6308, 0.6425], ["O", 0.3203, 0.5297, 0.5359], ["O", 0.5101, 0.5809, 0.4674], ["O", 0.2669, 0.0267, 0.5075], ["Al", 0.2673, 0.1825, 0.5179], ["O", 0.4104, 0.314, 0.6361], ["O", 0.7573, 0.9288, 0.7373], ["O", 0.0823, 0.6664, 0.5898]]}, "structure_after_r2scan": {"lattice_angstrom": [[11.361, 0.0, 0.0], [0.0, 11.361, 0.0], [0.0, 0.0, 33.248]], "sites_fractional": [["Ge", 0.975, 0.9711, 0.4284], ["Ge", 0.2627, 0.2802, 0.4283], ["Ge", 0.0161, 0.5218, 0.4471], ["Ge", 0.2299, 0.7312, 0.4243], ["Ge", 0.5137, 0.0087, 0.4297], ["Ge", 0.7335, 0.2128, 0.4244], ["Ge", 0.4765, 0.4958, 0.4288], ["Ge", 0.7741, 0.7508, 0.424], ["Ge", 0.1099, 0.3876, 0.3872], ["Ge", 0.3674, 0.1237, 0.3873], ["Ge", 0.118, 0.8719, 0.3839], ["Ge", 0.3696, 0.6229, 0.3816], ["Ge", 0.6282, 0.3788, 0.3897], ["Ge", 0.8774, 0.1151, 0.382], ["Ge", 0.6232, 0.8648, 0.3853], ["Ge", 0.8938, 0.6086, 0.3846], ["Ge", 0.0014, 0.2506, 0.3428], ["Ge", 0.2477, 0.9982, 0.3431], ["Ge", 0.9977, 0.7462, 0.3414], ["Ge", 0.2435, 0.4951, 0.342], ["Ge", 0.501, 0.251, 0.3454], ["Ge", 0.746, 0.994, 0.342], ["Ge", 0.4969, 0.7482, 0.3415], ["Ge", 0.7512, 0.499, 0.3435], ["Ge", 0.125, 0.125, 0.299], ["Ge", 0.375, 0.375, 0.299], ["Ge", 0.125, 0.625, 0.299], ["Ge", 0.375, 0.875, 0.299], ["Ge", 0.625, 0.125, 0.299], ["Ge", 0.875, 0.375, 0.299], ["Ge", 0.625, 0.625, 0.299], ["Ge", 0.875, 0.875, 0.299], ["Ge", 0.0, 0.0, 0.2563], ["Ge", 0.25, 0.25, 0.2563], ["Ge", 0.0, 0.5, 0.2563], ["Ge", 0.25, 0.75, 0.2563], ["Ge", 0.5, 0.0, 0.2563], ["Ge", 0.75, 0.25, 0.2563], ["Ge", 0.5, 0.5, 0.2563], ["Ge", 0.75, 0.75, 0.2563], ["Ge", 0.125, 0.375, 0.2136], ["Ge", 0.375, 0.125, 0.2136], ["Ge", 0.125, 0.875, 0.2136], ["Ge", 0.375, 0.625, 0.2136], ["Ge", 0.625, 0.375, 0.2136], ["Ge", 0.875, 0.125, 0.2136], ["Ge", 0.625, 0.875, 0.2136], ["Ge", 0.875, 0.625, 0.2136], ["Ge", 0.0, 0.25, 0.1708], ["Ge", 0.25, 0.0, 0.1708], ["Ge", 0.0, 0.75, 0.1708], ["Ge", 0.25, 0.5, 0.1708], ["Ge", 0.5, 0.25, 0.1708], ["Ge", 0.75, 0.0, 0.1708], ["Ge", 0.5, 0.75, 0.1708], ["Ge", 0.75, 0.5, 0.1708], ["Ge", 0.125, 0.125, 0.1281], ["Ge", 0.375, 0.375, 0.1281], ["Ge", 0.125, 0.625, 0.1281], ["Ge", 0.375, 0.875, 0.1281], ["Ge", 0.625, 0.125, 0.1281], ["Ge", 0.875, 0.375, 0.1281], ["Ge", 0.625, 0.625, 0.1281], ["Ge", 0.875, 0.875, 0.1281], ["Ge", 0.999, 0.9994, 0.0836], ["Ge", 0.247, 0.2575, 0.0828], ["Ge", 0.0062, 0.4984, 0.0845], ["Ge", 0.2429, 0.7538, 0.0841], ["Ge", 0.4967, 0.0043, 0.0871], ["Ge", 0.7536, 0.2478, 0.0885], ["Ge", 0.497, 0.503, 0.0847], ["Ge", 0.7505, 0.7519, 0.0843], ["Ge", 0.1355, 0.3848, 0.0326], ["Ge", 0.3744, 0.1291, 0.0439], ["Ge", 0.1226, 0.8786, 0.0381], ["Ge", 0.3754, 0.6333, 0.0406], ["Ge", 0.6306, 0.3731, 0.049], ["Ge", 0.878, 0.1353, 0.0426], ["Ge", 0.6221, 0.8849, 0.0438], ["Ge", 0.8771, 0.6202, 0.0437], ["Ge", 0.9816, 0.2763, 0.998], ["Ge", 0.2687, 0.9949, 0.9996], ["Ge", 0.0078, 0.7305, 0.0001], ["Ge", 0.2433, 0.5524, 0.9831], ["Ge", 0.5113, 0.2523, 0.0062], ["Ge", 0.7126, 0.0472, 0.0059], ["Ge", 0.4733, 0.7866, 0.0032], ["Ge", 0.7684, 0.4721, 0.0057], ["O", 0.6881, 0.0599, 0.5263], ["O", 0.2787, 0.5087, 0.6174], ["O", 0.1389, 0.6903, 0.6794], ["O", 0.0878, 0.8931, 0.5641], ["Al", 0.6835, 0.9813, 0.9135], ["Al", 0.0775, 0.0773, 0.6658], ["O", 0.7052, 0.8377, 0.5304], ["Al", 0.5325, 0.7515, 0.9101], ["Al", 0.1559, 0.5861, 0.7272], ["O", 0.3162, 0.2263, 0.5604], ["O", 0.5972, 0.4105, 0.6524], ["O", 0.0296, 0.2226, 0.9525], ["O", 0.8833, 0.1873, 0.8588], ["O", 0.8001, 0.4624, 0.6952], ["Al", 0.0319, 0.183, 0.8443], ["Al", 0.0962, 0.0971, 0.9332], ["Al", 0.8101, 0.6129, 0.7062], ["O", 0.6467, 0.6541, 0.8993], ["O", 0.3278, 0.8112, 0.8079], ["O", 0.9026, 0.0398, 0.5379], ["Sc", 0.1946, 0.4323, 0.8241], ["Al", 0.5881, 0.9444, 0.5234], ["Al", 0.9849, 0.9408, 0.7912], ["Al", 0.7762, 0.6983, 0.5159], ["Al", 0.7073, 0.6194, 0.8497], ["Al", 0.8301, 0.1343, 0.6371], ["Al", 0.5138, 0.3087, 0.6255], ["Al", 0.7875, 0.9546, 0.5609], ["Al", 0.8452, 0.439, 0.5544], ["O", 0.4289, 0.7157, 0.8717], ["Sc", 0.636, 0.5325, 0.596], ["Al", 0.3184, 0.6029, 0.8774], ["O", 0.6725, 0.6943, 0.6215], ["O", 0.6001, 0.5407, 0.8234], ["O", 0.9768, 0.2998, 0.7405], ["Al", 0.4926, 0.7784, 0.8229], ["O", 0.2739, 0.252, 0.7207], ["Al", 0.9956, 0.4386, 0.7575], ["O", 0.8499, 0.6915, 0.8385], ["O", 0.0512, 0.4709, 0.6442], ["O", 0.2655, 0.5247, 0.6959], ["O", 0.7868, 0.8761, 0.6708], ["O", 0.839, 0.2818, 0.5422], ["Sc", 0.1361, 0.851, 0.7108], ["O", 0.2166, 0.246, 0.4757], ["O", 0.0543, 0.8228, 0.8144], ["Al", 0.8039, 0.1523, 0.5148], ["O", 0.837, 0.941, 0.8118], ["Al", 0.9835, 0.7736, 0.5646], ["Al", 0.1905, 0.7456, 0.8097], ["O", 0.8851, 0.6685, 0.6619], ["Al", 0.3856, 0.4931, 0.5783], ["Al", 0.5075, 0.0173, 0.8654], ["O", 0.6153, 0.1197, 0.4398], ["O", 0.4972, 0.3044, 0.8117], ["Al", 0.6635, 0.5074, 0.9159], ["O", 0.2829, 0.9464, 0.7239], ["Sc", 0.9423, 0.669, 0.7871], ["O", 0.7979, 0.8926, 0.8933], ["Al", 0.8023, 0.7751, 0.6339], ["O", 0.7977, 0.6856, 0.7551], ["O", 0.256, 0.2616, 0.8262], ["O", 0.9394, 0.2243, 0.6139], ["Sc", 0.4045, 0.9151, 0.7679], ["Al", 0.4021, 0.4014, 0.9274], ["O", 0.6487, 0.7712, 0.8351], ["O", 0.646, 0.0946, 0.8796], ["Sc", 0.1351, 0.5182, 0.5801], ["Al", 0.5084, 0.4362, 0.8435], ["O", 0.547, 0.9118, 0.9049], ["O", 0.656, 0.684, 0.7011], ["O", 0.8731, 0.3786, 0.9825], ["Al", 0.6609, 0.7631, 0.7469], ["O", 0.0864, 0.1653, 0.5417], ["O", 0.6687, 0.1274, 0.7995], ["O", 0.4799, 0.959, 0.4822], ["O", 0.3657, 0.0939, 0.7729], ["O", 0.2552, 0.7479, 0.6144], ["O", 0.0076, 0.9785, 0.9359], ["O", 0.0332, 0.0929, 0.7985], ["O", 0.7256, 0.6792, 0.4663], ["Al", 0.6851, 0.3566, 0.6915], ["Al", 0.2694, 0.201, 0.8765], ["O", 0.7507, 0.5576, 0.5409], ["Al", 0.0616, 0.0126, 0.526], ["Sc", 0.4199, 0.8176, 0.5987], ["O", 0.3852, 0.3718, 0.4361], ["O", 0.301, 0.3037, 0.9103], ["Al", 0.3859, 0.1963, 0.8104], ["O", 0.7235, 0.3193, 0.8268], ["Al", 0.2616, 0.1062, 0.732], ["Sc", 0.8758, 0.3923, 0.8461], ["O", 0.1631, 0.7142, 0.7576], ["O", 0.5091, 0.4013, 0.5822], ["O", 0.5214, 0.1523, 0.6221], ["O", 0.779, 0.4924, 0.8806], ["O", 0.232, 0.0683, 0.9558], ["O", 0.0491, 0.3387, 0.8414], ["Al", 0.9912, 0.154, 0.7487], ["O", 0.7612, 0.9812, 0.9589], ["O", 0.6768, 0.5057, 0.9664], ["Sc", 0.325, 0.1491, 0.6118], ["O", 0.3097, 0.9707, 0.6053], ["O", 0.3602, 0.4789, 0.8484], ["O", 0.9883, 0.5704, 0.7279], ["O", 0.1375, 0.6233, 0.446], ["O", 0.443, 0.3556, 0.9753], ["Al", 0.2914, 0.6305, 0.6531], ["O", 0.8629, 0.8384, 0.5902], ["O", 0.7976, 0.4474, 0.6046], ["O", 0.5429, 0.8903, 0.6454], ["O", 0.8169, 0.2161, 0.4678], ["O", 0.3957, 0.12, 0.8598], ["Al", 0.8538, 0.954, 0.7079], ["O", 0.4359, 0.6857, 0.6533], ["O", 0.8562, 0.0772, 0.7454], ["O", 0.5038, 0.9397, 0.8216], ["O", 0.9235, 0.0606, 0.6714], ["O", 0.8566, 0.8752, 0.4395], ["O", 0.5315, 0.9482, 0.5715], ["Al", 0.7375, 0.1743, 0.846], ["Al", 0.184, 0.8842, 0.6087], ["Sc", 0.2415, 0.3498, 0.6748], ["O", 0.5183, 0.7183, 0.9597], ["O", 0.5196, 0.7714, 0.7683], ["O", 0.3712, 0.8883, 0.9827], ["Al", 0.9823, 0.2556, 0.5646], ["O", 0.741, 0.0401, 0.6066], ["O", 0.9177, 0.4944, 0.7991], ["Al", 0.7456, 0.017, 0.7759], ["Al", 0.7881, 0.8307, 0.8452], ["O", 0.4753, 0.6209, 0.5689], ["Sc", 0.8935, 0.3801, 0.6475], ["O", 0.1473, 0.4734, 0.7686], ["O", 0.9278, 0.7198, 0.5208], ["Al", 0.6326, 0.2815, 0.7855], ["O", 0.1934, 0.627, 0.8453], ["O", 0.105, 0.0849, 0.7203], ["O", 0.1315, 0.1299, 0.8814], ["O", 0.6102, 0.1451, 0.9818], ["O", 0.5365, 0.4246, 0.8979], ["O", 0.7691, 0.2484, 0.6652], ["Al", 0.3316, 0.9079, 0.5006], ["O", 0.0049, 0.4131, 0.5593], ["O", 0.3158, 0.5405, 0.9296], ["O", 0.2995, 0.7903, 0.4671], ["O", 0.9053, 0.7661, 0.9631], ["O", 0.1708, 0.1807, 0.6452], ["Sc", 0.3841, 0.6493, 0.5155], ["O", 0.9753, 0.8853, 0.7393], ["O", 0.6334, 0.3111, 0.7368], ["O", 0.3759, 0.8127, 0.5379], ["O", 0.1127, 0.9277, 0.6544], ["Al", 0.5747, 0.7431, 0.6608], ["Al", 0.5852, 0.0142, 0.6157], ["Al", 0.8881, 0.8956, 0.9378], ["O", 0.0397, 0.0006, 0.4735], ["O", 0.1191, 0.6422, 0.9746], ["Al", 0.0265, 0.6238, 0.6494], ["O", 0.2744, 0.5272, 0.5408], ["O", 0.4791, 0.5731, 0.4734], ["O", 0.235, 0.0201, 0.5128], ["Al", 0.233, 0.1762, 0.5215], ["O", 0.3699, 0.3021, 0.6421], ["O", 0.7056, 0.9121, 0.742], ["O", 0.0387, 0.6621, 0.5969]]}, "definitions": "The barrier for holes is the channel's valence edge less the insulator's, and that for electrons is the insulator's conduction edge less the channel's. By our own rule, the glass's valence edge passes over one filled level for every 20 anions, which in oxides usually puts it 0.2 to 0.7 eV under the highest, and with nitrogen can put it further. Its conduction edge passes over up to as many empty levels that are spread over fewer than ten atoms.", "run_times": ["r²SCAN and HSE06 on the channel's crystal in our DFT code (8 atoms): 44 s on 16 vCPUs (Intel Xeon).", "melt, quench and vibrations of the glass with PET-MAD, 6 runs (125 atoms): 2,991 to 3,122 s each on 4 vCPUs (AMD EPYC).", "r²SCAN relaxation of the glass in our DFT code, 6 runs (125 atoms): 108 to 453 s each on 16 vCPUs (AMD EPYC, Intel Xeon).", "levels of the glass in our DFT code, once with HSE06 and twice with dielectric-dependent PBE0, 6 runs (125 atoms): 178 to 411 s each on 16 vCPUs (AMD EPYC, Intel Xeon).", "melt and quench of the insulator on the channel with PET-MAD, 10 runs (254 atoms): 588 to 1,617 s each on 16 vCPUs (AMD EPYC, Intel Xeon).", "r²SCAN relaxation of the stack in our DFT code, 10 runs (254 atoms): 289 to 778 s each on 16 vCPUs (AMD EPYC, Intel Xeon)."]}